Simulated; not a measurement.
{"formula": "Sr2Eu(AsO4)2", "space_group": "R-3m", "property": "plasma frequency and Fermi velocity", "method": {"name": "r²SCAN", "program": "The DFT code and BoltzTraP2 26.3.1", "known_error": "In our tests on 28 metals, its plasma frequencies missed the measured ones by 13% in the median and were mostly too high, most of all in the magnets Fe and FeSn, at 1.7 and 2.6 times the measured."}, "notes": ["BoltzTraP2 interpolated the bands from 396 irreducible k-points. The sums over the Fermi surface are at 300 K, without spin–orbit coupling. The plasma frequency is Drude's, unscreened. All electrons are taken to have one mean free path λ, which isn't calculated. Correlations that make electrons heavier are left out.", "r²SCAN puts europium's filled 4f states too high, so the real crystal may be a semiconductor, with no Fermi surface.", "These are the figures of the magnetic order that is given, and can change much with that order.", "The remaining notes are on the crystal's structure and ground state.", "r²SCAN can make the volume of a compound of divalent Eu 5% too small.", "r²SCAN can choose the wrong magnetic order in a metal."], "caution": "Some of these results are doubtful; see the notes after them.", "structure": {"cell": {"a": 5.588, "c": 20.066}, "sites": [["Sr", "6c", 0, 0, 0.2034], ["Eu", "3a", 0, 0, 0], ["As", "6c", 0, 0, 0.4062], ["O", "6c", 0, 0, 0.3226], ["O", "18h", 0.165, 0.835, 0.5656]], "relaxed_in": "r²SCAN", "starting_structure": "a calculated one, made by putting other elements into a structure from the Materials Project or the Crystallography Open Database and relaxing it with the learned potential PET-OMat"}, "values": {"plasma_frequency_eV": 0.41, "rms_fermi_velocity_1e5_m_per_s": 1.54, "resistivity_times_mean_free_path_1e-16_ohm_m2": 894, "lowest_plasma_frequency_eV": 0.4, "highest_plasma_frequency_eV": 0.41, "resistivity_times_mean_free_path_along_best_axis_1e-16_ohm_m2": 866, "resistivity_times_mean_free_path_along_worst_axis_1e-16_ohm_m2": 955, "spin_polarisation_of_current_percent": 54}, "ground_state": {"method": "r²SCAN", "program": "dft", "energy_above_hull_meV_per_atom": 33, "magnetic_order": "ferromagnetic", "kind_of_order_is_decided_in_this_method": false}, "notes_on_the_results": {"notes": ["The plasma frequency is 0.41 eV in the ab plane and 0.40 along c, with a root mean square of 0.41.", "The resistivity times λ is 866 × 10⁻¹⁶ Ω m² in the ab plane and 955 along c, with a harmonic mean of 894.", "The mean plasma frequency is 0.36 eV for the majority spin and 0.19 eV for the minority spin, which add in squares. In these sums the two spins have 0.03 and 0.00 states per eV and atom. With one relaxation time, the current's spin polarisation is 54%, in favour of the majority spin.", "In this method it has few carriers, whose number rests on a slight overlap of the bands, so these figures are only rough.", "The remaining notes are on the crystal's structure and ground state.", "The magnetic order is undecided, since the lowest states are too close to rank with confidence.", "r²SCAN puts europium's filled 4f states too high, which often closes a gap, and then makes its magnetic order unreliable. In that functional the crystal's electrons nearly fill whole bands, so the real one may well be a semiconductor."]}, "run_times": {"this_property": ["r²SCAN single point with band energies, 5 runs (13 atoms, 675 k-points, spin-polarised): from 22 s (bands at 58 k-points) to 59 s (bands at 320 k-points) on 16 vCPUs (Intel Xeon), summing to 3.0 min.", "BoltzTraP2, band interpolation and Boltzmann transport, 3 runs (13 atoms, 9 bands): from 6 s (58 irreducible k-points) to 6 s (396 irreducible k-points) on 4 vCPUs (Intel Xeon), summing to 18 s.", "Together these used 49 vCPU-minutes."]}}